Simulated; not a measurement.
{"title": "Selective deposition: binding and first reactions of TaCl₅ [tantalum pentachloride] on amorphous SiO₂ with 4.1 OH per nm²", "notation": "A star marks what is bound to the surface.", "series": [{"series": "Selective deposition: TaCl₅ [tantalum pentachloride] on each surface", "what_changes": "the surface"}, {"series": "Selective deposition: each precursor on amorphous SiO₂ with 4.1 OH per nm²", "what_changes": "the precursor"}], "method": {"slab": "The slab was cut from a glass that the learned potential PET-MAD-S 1.6 quenched from the melt, and that r²SCAN+rVV10 relaxed to zero stress. Its lower part is held, and the cut bonds there are capped with H or OH. That potential chose which silanols to condense, and annealed the top, and r²SCAN+rVV10 then chose among several forms. For this record DFT relaxed all but the 34 held atoms of the slab's 101 (Si₂₉H₁₂O₆₀), in a periodic cell of 12.05 by 12.04 Å at 91° (1.45 nm²) that is 30 Å high.", "dft": "Plane-wave PAW DFT, with a cutoff of 540 eV (around which the plane waves fade out), the Γ point alone, Gaussian smearing of 0.01 eV and a dipole correction. Each gas is one molecule in a box, at the same cutoff. Structures were converged on r²SCAN+rVV10's own forces, to 0.03 eV/Å unless a doubt says otherwise, by our optimiser, in which a learned potential only chooses the next point. Each energy is then a single point with a search for lower electronic states, magnetic ones included. The values in HSE06-D3(BJ), optB88-vdW, rev-vdW-DF2 and ωB97M-V are such single points on r²SCAN+rVV10's structures, and not those methods' own minima or saddles.", "search_for_poses": "Poses of the whole molecule were proposed by the learned potential PET-MAD-S 1.6.0 and another learned potential, from 208 starts and by brief heating. DFT relaxed 6 of the lowest. The bound state is the lowest that stayed whole, of those and of the reactions' own starts, and a lower one may exist.", "search_for_reactions": "The sorts of reaction were chosen by rule, from the molecule's groups and the face's sites. Each was searched with the potential PET-MAD (PET-MAD-S 1.6, learned from r²SCAN without spin), with D3(BJ) added, from many docked starts at a few sites of each kind and from the lowest poses, by climbing from half-made bonds and by driving them. A second search with a learned potential proposed further paths. DFT followed the likeliest paths of the likeliest sorts, going by their tops and by how firmly their products are held. A product is its own path's, and a lower one may lie at another site. A saddle has a negative curvature in DFT, and was followed down on both sides. No barrier was searched for between the gas, the bound state and a path's own start. A lower path, or another reaction altogether, may exist.", "warnings": "The optimiser's points go through the program's interface for dynamics, which can warn of a trajectory's energy whenever the search jumps to an unrelated structure. A real change of electronic state at a given structure shows against its single point, and is then listed as a doubt.", "states": "All of these are r²SCAN+rVV10's, unless a key names another method. An atom's number is its place in the cell, and a bonded neighbour is any atom within about 1.3 times the sum of the covalent radii, which at a saddle can be a mere contact. Energies count from the surface before the step, with any arriving gas far away. An imaginary wavenumber is from DFT's curvature along a direction that the optimiser's model gave, so its size is a lower limit. A slab's gap and edges are those of the whole thin slab at its k-points, surface states and underside included, so they aren't the material's own. Where a molecule has no bound empty level, its LUMO is a state of its box. The dipole is the whole cell's, and is positive where its positive end is on top. Lists of vibrations hold the other atoms still, and so can give a smaller imaginary one. Positions are those of the molecule and the atoms that hold it, with the vacuum along +z."}, "known_errors": ["This method's transition states missed our check against measurements: r²SCAN+rVV10 put 18 of 19, mostly of small molecules on silicon and metals, lower against the gas than experiments do, and was off by 0.38 eV on average (76% of their mean size, or 3.7 decades in a rate at 250 °C), and rev-vdW-DF2 by 0.30 eV (59%). A second check judged r²SCAN+rVV10's mean errors by pass marks that we fixed beforehand. Its measurements are mostly of small molecules, and its desorptions mostly of weakly bound ones, near 200 K. The 55 free-energy barriers to desorption from metals were 22% off, mostly too high, which passes, but is no better than guessing one value for all (rev-vdW-DF2 was 30% off, mostly too low, and misses). Without Au and Ag r²SCAN+rVV10's error is 32%, which would miss. The 31 on bare oxides and graphite were 18% off, which passes (rev-vdW-DF2 was 29% off, and misses). The 20 prefactors of desorption were 1.5 decades off, mostly too high, which only just passes, but is no better than guessing one value for all. The 16 free-energy barriers to a first reaction on metals were 26% off, mostly too low, which misses (rev-vdW-DF2 was 26% off, mostly too low, and misses). The 14 free-energy barriers to a layer's decomposition on metals were 51% off, mostly too high, which misses, and is no better than guessing one value for all (rev-vdW-DF2 was 50% off, and misses). The worst was four times too high, in a perfect layer that left its fragments no free site, and 3 more layers gave no value. The 10 chances that a precursor reacts at a collision were 4.2 decades off, too high in 8, which misses, and is no better than guessing one value for all (rev-vdW-DF2 was 4.0 decades off, too high in 8, and misses). About half of those references are our estimates from the dose that saturates a face, whereas the calculation is for its best site. The 12 chances that H₂ or CH₄ reacts at a collision with a metal were 1.6 decades off, too high in 12, which passes (rev-vdW-DF2 was 1.0 decades off, too high in 10, and passes). The 43 full layers' densities were 27% off, which misses. On metals the outcome was right for 42 of 43 molecules that react on heating, and 18 of 27 that leave whole, which misses. Another 5 of its slowest cases hadn't ended. No rate was checked for a precursor of Mo, Ru or Hf, on a native oxide, or for any precursor on a layer.", "In r²SCAN+rVV10, 39 bound states moved by 0.02 eV on average (1% of the binding), and by 0.2 eV at most. The tops of 34 fastest reactions moved by 0.11 eV (11% of the barrier): four were lower by 0.1 to 0.5 eV, and three were higher, the worst by 0.8 and 1.2 eV. Once a slower reaction's top fell by 0.5 eV, which made it the fastest. Both searches share their potentials and their rules for sites, so they can miss the same path.", "Outside the rates, energies are electronic ones, extrapolated to no smearing, with no zero-point, thermal or entropy terms and no spin–orbit coupling. They hold for this slab and coverage, and the slab's size wasn't varied for this case.", "The face is one ideal slab, without steps, defects or impurities other than any that its description names, and it carries one such molecule in each cell.", "These are calculated steps on ideal slabs, and no forecast of whether or where a film grows, even where the methods agree. A rule that we built on such steps called 22 of 50 published cases of selective deposition rightly (44%), where always saying “no selectivity” gets 25.", "The SiO₂ slab isn't in its lowest form. The values here count from the slab as it was prepared, unless they say otherwise."], "doubts": ["This is one patch of 1.5 nm² of one glass, whose sites differ from each other and from other patches'. It has strained small rings, and hollows about 5 Å deep."], "binding": {"value": {"quantity": "adsorption energy, which is negative where it binds. With its sign turned it's the barrier to desorption, if none lies in the way of adsorption", "eV": {"r²SCAN+rVV10": -1.22, "HSE06-D3(BJ)": -1.23, "optB88-vdW": -1.18, "rev-vdW-DF2": -1.0, "ωB97M-V": -1.25}, "agreement": "The slab's 5 methods with dispersion agree on the sign, and span 0.25 eV, or 20% of r²SCAN+rVV10's value."}, "relaxed_poses_above_the_lowest_in_r²SCAN+rVV10_eV": "0.00, 0.22, 0.22, 0.42, 0.42, 0.57. These are the relaxations' own energies, before any search for a lower magnetic state.", "held_by": "1 bond between its Ta and the face's O and 1 hydrogen bond between its Cl and the face's H", "shortest_distances_Å": {"its Ta to the face's O": 2.24, "its Cl to the face's H": 2.37}, "its_most_stretched_bond": "Ta–Cl, by 4%", "states": {"the surface alone": {"bonded_neighbours_Å": {"Si74": "O98 1.59, O77 1.61, O78 1.64, O63 1.65", "O98": "H99 0.98, Si74 1.59"}, "bader_charges_e": {"Si74": 3.35, "O98": -1.49}, "gap_eV": {"r²SCAN+rVV10": 6.22, "HSE06-D3(BJ)": 7.34}, "band_edges_from_the_vacuum_eV": {"r²SCAN+rVV10": {"highest_filled": -8.15, "lowest_empty": -1.93}, "HSE06-D3(BJ)": {"highest_filled": -9.09, "lowest_empty": -1.75}}, "dipole_e_Å": -0.49}, "the free molecule": {"bonded_neighbours_Å": {"Ta102": "Cl103 2.27, Cl105 2.27, Cl104 2.27, Cl107 2.32, Cl106 2.32"}, "bader_charges_e": {"Ta102": 2.56}, "homo_lumo_gap_eV": {"r²SCAN+rVV10": 3.79, "HSE06-D3(BJ)": 4.69}}, "the bound molecule": {"bonded_neighbours_Å": {"Si74": "O77 1.60, O78 1.61, O63 1.63, O98 1.65", "O98": "H99 1.02, Si74 1.65, Ta102 2.24", "Ta102": "O98 2.24, Cl104 2.26, Cl107 2.30, Cl103 2.32, Cl105 2.33, Cl106 2.41"}, "bader_charges_e": {"Si74": 3.35, "O98": -1.49, "Ta102": 2.66, "sum over the atoms from the gas": -0.06}, "gap_eV": {"r²SCAN+rVV10": 3.59, "HSE06-D3(BJ)": 4.49}, "dipole_e_Å": -0.83}}, "vibrations": {"method": "r²SCAN+rVV10, harmonic, with imaginary wavenumbers written as negative", "moving_atoms": "HCl5OTa", "zero_point_energy_less_the_reactants_eV": 0.01, "wavenumbers_per_cm": [2704, 1312, 959, 736, 457, 403, 377, 358, 347, 307, 281, 191, 163, 156, 153, 144, 126, 100, 81, 63, 62, 36, 27, 22]}, "positions_Å": "O63 6.93 14.82 13.51; Si74 7.20 13.85 14.81; O77 6.04 12.76 14.93; O78 8.57 13.00 14.76; O98 7.14 14.84 16.12; H99 7.47 15.78 15.89; Ta102 7.29 14.48 18.33; Cl103 6.88 16.76 18.42; Cl104 7.58 14.21 20.55; Cl105 7.80 12.28 17.76; Cl106 9.60 15.01 17.88; Cl107 5.05 14.01 18.22"}, "reactions": [{"sort": "exchange of its Cl with the face's O–H", "equation": "O–H* + TaCl₅ → O–TaCl₄* + HCl", "reacting_bonds": {"where_the_path's_search_began": "at an OH bonded to one Si, with the proton of a neighbour, an OH bonded to one Si", "bonds_to_form": ["H97–Cl103", "Ta102–O98"], "bonds_to_break": ["O96–H97"], "pairs_that_the_search_drew_together": ["H99–O96"], "bonds_free_to_break_or_stay": ["Ta102–Cl103", "O98–H99"]}, "outcome": "One saddle was found on the path.", "doubts": ["Some of these results are doubtful; see the notes after them."], "values": [{"quantity": "barrier, from the bound molecule to the highest saddle", "eV": {"HSE06-D3(BJ)": 0.78, "optB88-vdW": 0.7, "rev-vdW-DF2": 0.72, "ωB97M-V": 0.75}}, {"quantity": "energy of the highest saddle, from the reactants apart", "eV": {"HSE06-D3(BJ)": -0.45, "optB88-vdW": -0.48, "rev-vdW-DF2": -0.28, "ωB97M-V": -0.5}}, {"quantity": "reaction energy with all the products on the surface, from the reactants apart", "eV": {"r²SCAN+rVV10": -1.14, "HSE06-D3(BJ)": -1.17, "optB88-vdW": -1.12, "rev-vdW-DF2": -0.92, "ωB97M-V": -1.23}, "agreement": "The slab's 5 methods with dispersion agree on the sign, and span 0.31 eV, or 27% of r²SCAN+rVV10's value."}, {"quantity": "reaction energy with the by-product in the gas, from the reactants apart", "eV": {"r²SCAN+rVV10": -0.92, "HSE06-D3(BJ)": -0.94, "optB88-vdW": -0.89, "rev-vdW-DF2": -0.73, "ωB97M-V": -1.03}, "agreement": "The slab's 5 methods with dispersion agree on the sign, and span 0.30 eV, or 33% of r²SCAN+rVV10's value."}, {"quantity": "desorption energy of the by-product, which includes the surface's relaxation afterwards, with no barrier searched for", "eV": {"r²SCAN+rVV10": 0.22, "HSE06-D3(BJ)": 0.23, "optB88-vdW": 0.23, "rev-vdW-DF2": 0.19, "ωB97M-V": 0.19}, "agreement": "The slab's 5 methods with dispersion agree on the sign, and span 0.04 eV, or 18% of r²SCAN+rVV10's value."}], "notes": ["Where two minima follow each other on the path, the saddle between them wasn't located. They can differ in conformation or in bonding."], "states": [{"state": "the path's start", "is": "a minimum", "energy_eV": -1.22, "lengths_Å": {"H97–Cl103": 2.74, "Ta102–O98": 2.24, "O96–H97": 0.98, "H99–O96": 1.51, "Ta102–Cl103": 2.41, "O98–H99": 1.02}, "bonded_neighbours_Å": {"O96": "H97 0.98, Si72 1.64", "H97": "O96 0.98", "O98": "H99 1.02, Si74 1.65, Ta102 2.24", "H99": "O98 1.02", "Ta102": "O98 2.24, Cl105 2.26, Cl104 2.30, Cl106 2.32, Cl107 2.33, Cl103 2.41", "Cl103": "Ta102 2.41"}, "bader_charges_e": {"O96": -1.46, "H97": 0.65, "O98": -1.49, "H99": 0.68, "Ta102": 2.66, "Cl103": -0.63, "sum over the atoms from the gas": -0.06}, "gap_eV": {"r²SCAN+rVV10": 3.6, "HSE06-D3(BJ)": 4.49}, "dipole_e_Å": -0.81}, {"state": "the saddle", "is": "a saddle", "lengths_Å": {"H97–Cl103": 1.29, "Ta102–O98": 1.92, "O96–H97": 2.29, "H99–O96": 0.96, "Ta102–Cl103": 4.3, "O98–H99": 1.92}, "angles_deg": {"O96–H97–Cl103": 132, "Ta102–Cl103–H97": 60, "Cl103–Ta102–O98": 98, "H99–O98–Ta102": 107}, "imaginary_wavenumber_per_cm": 164, "bonded_neighbours_Å": {"O96": "H99 0.96, Si72 1.62", "H97": "Cl103 1.29", "O98": "Si74 1.62, Ta102 1.92", "H99": "O96 0.96", "Ta102": "O98 1.92, Cl104 2.26, Cl106 2.27, Cl107 2.30, Cl105 2.32", "Cl103": "H97 1.29"}, "bader_charges_e": {"O96": -1.47, "H97": 0.33, "O98": -1.43, "H99": 0.63, "Ta102": 2.67, "Cl103": -0.33}, "gap_eV": {"r²SCAN+rVV10": 4.04, "HSE06-D3(BJ)": 5.04}, "dipole_e_Å": -0.62}, {"state": "intermediate 1", "is": "a minimum", "energy_eV": -0.5, "lengths_Å": {"H97–Cl103": 1.3, "Ta102–O98": 1.93, "O96–H97": 2.93, "H99–O96": 0.96, "Ta102–Cl103": 4.49, "O98–H99": 1.85}}, {"state": "the path's end", "is": "a minimum", "energy_eV": -1.14, "lengths_Å": {"H97–Cl103": 1.3, "Ta102–O98": 1.89, "O96–H97": 4.38, "H99–O96": 0.98, "Ta102–Cl103": 4.96, "O98–H99": 2.32}, "bonded_neighbours_Å": {"O96": "H99 0.98, Si72 1.66, Ta102 2.25", "H97": "Cl103 1.30", "O98": "Si74 1.61, Ta102 1.89", "H99": "O96 0.98", "Ta102": "O98 1.89, O96 2.25, Cl104 2.26, Cl106 2.31, Cl105 2.35, Cl107 2.38", "Cl103": "H97 1.30"}, "bader_charges_e": {"O96": -1.45, "H97": 0.34, "O98": -1.41, "H99": 0.65, "Ta102": 2.77, "Cl103": -0.34}, "gap_eV": {"r²SCAN+rVV10": 3.75, "HSE06-D3(BJ)": 4.68}, "dipole_e_Å": -0.93, "other_bonds_since_the_reactants": "O96–Ta102 formed"}, {"state": "the surface after the step", "is": "a minimum", "lengths_Å": {"Ta102–O98": 1.9, "H99–O96": 0.98, "O98–H99": 2.32}, "bonded_neighbours_Å": {"O96": "H99 0.98, Si72 1.67, Ta102 2.25", "O98": "Si74 1.61, Ta102 1.90", "H99": "O96 0.98", "Ta102": "O98 1.90, O96 2.25, Cl104 2.26, Cl106 2.30, Cl105 2.32, Cl107 2.44"}, "bader_charges_e": {"O96": -1.45, "O98": -1.42, "H99": 0.65, "Ta102": 2.76}, "gap_eV": {"r²SCAN+rVV10": 3.69, "HSE06-D3(BJ)": 4.62}, "band_edges_from_the_vacuum_eV": {"r²SCAN+rVV10": {"highest_filled": -8.11, "lowest_empty": -4.42}, "HSE06-D3(BJ)": {"highest_filled": -8.74, "lowest_empty": -4.12}}, "dipole_e_Å": -0.91, "other_bonds_since_the_reactants": "O96–Ta102 formed"}, {"state": "the leaving gas", "is": "a molecule of HCl", "lengths_Å": {"H97–Cl103": 1.28}, "bonded_neighbours_Å": {"H97": "Cl103 1.28", "Cl103": "H97 1.28"}, "bader_charges_e": {"H97": 0.29, "Cl103": -0.29}, "homo_lumo_gap_eV": {"r²SCAN+rVV10": 7.77, "HSE06-D3(BJ)": 8.29}}], "vibrations_at_its_top": {"method": "r²SCAN+rVV10, harmonic, with imaginary wavenumbers written as negative", "moving_atoms": "H3Cl5O2Ta", "zero_point_energy_less_the_reactants_eV": -0.12, "wavenumbers_per_cm": [3768, 3678, 2868, 913, 858, 825, 763, 466, 418, 405, 388, 384, 360, 346, 331, 283, 249, 231, 184, 167, 161, 118, 107, 91, 83, 64, 60, 49, 38, 31, 20, 16, -160]}, "positions_Å": {"the saddle": "Si72 8.23 6.45 14.71; Si74 7.43 1.78 14.84; O96 8.29 5.12 15.62; H97 8.41 6.40 17.52; O98 7.31 2.66 16.20; H99 7.62 4.44 15.53; Ta102 7.42 2.76 18.11; Cl103 9.36 6.59 18.37; Cl104 6.46 0.72 18.28; Cl105 7.67 2.93 20.41; Cl106 6.03 4.55 18.09; Cl107 9.71 2.84 17.90", "the surface after the step": "Si72 8.19 6.40 14.69; Si74 7.41 1.72 14.88; O96 7.97 4.89 15.36; O98 7.26 2.59 16.22; H99 7.67 4.27 14.67; Ta102 7.60 4.03 17.40; Cl104 7.20 3.06 19.41; Cl105 8.49 6.07 18.05; Cl106 5.47 4.88 17.19; Cl107 9.89 3.23 17.41"}, "notes_on_the_results": {"doubts": ["Another proposed path, which might be lower, came to nothing in DFT. The path has a hump, at which no saddle was found.", "At the saddle none of the step's own bonds is clearly forming or breaking: each is either well beyond a bond's length or little changed by the unstable mode, in which H97 moves most. So it's either a very loose saddle or that of another motion on the way, such as a group's turning. Values that rest on it are this path's, and a better path may lie lower."]}}], "rates": {"about": "Rates are by transition-state theory, from each named method's energies on r²SCAN+rVV10's structures, with a value for each temperature. The spread is the range of the methods' logarithms. rev-vdW-DF2 and optB88-vdW are close kin, so their agreement shows little. Gases are ideal, with their translation, rigid rotation, symmetry number and spin. Calculated vibrations are r²SCAN+rVV10's harmonic ones, of the whole molecule and of the surface's light atoms that it engages. A small imaginary one counts as real, and any under 50 cm⁻¹ is raised to that. Every site is taken to cover 0.2 nm², to match the calculated one, to ignore its neighbours and to trap each molecule that strikes it while it's empty. Desorption follows from that by detailed balance. “At once” marks a constant over kT/h, about 10¹³ s⁻¹, where this theory fails and no spread is given. A reaction's rate is how fast an unreacted site is converted for good, if that were its only reaction. A product can fall back until its by-product leaves, or until a further step uses it up, which is assumed to take a second. Only the time that a site spends unreacted is counted, so a rate can exceed that step's. The rate includes the wait for a molecule, so it can't exceed the collisions, and methods that all reach that limit may still differ on the barrier. Tunnelling, other conformers and a weakly bound molecule's free gliding are left out, so the spread isn't the whole error. These are single steps on an ideal face, and not rates of growth.", "celsius": [150, 250, 350, 450], "gas_pressure_Pa": 10, "log10_collisions_with_a_site_per_second": [4.1, 4.1, 4.0, 4.0], "the_whole_molecule": {"vibrations": "calculated", "entropy_of_adsorption_J_per_mol_K_at_250_C_and_1_bar": -188, "desorption": {"log10_prefactor_per_second_at_250_C": 17.7, "arrhenius_activation_energy_eV_at_250_C": {"r²SCAN+rVV10": 1.13, "rev-vdW-DF2": 0.91, "optB88-vdW": 1.09, "HSE06-D3(BJ)": 1.14, "ωB97M-V": 1.16}, "log10_rate_constant_per_second": {"r²SCAN+rVV10": [4.2, 6.8, 8.5, 9.7], "rev-vdW-DF2": [6.7, 8.9, 10.3, 11.2], "optB88-vdW": [4.7, 7.2, 8.9, 10.0], "HSE06-D3(BJ)": [4.1, 6.7, 8.4, 9.7], "ωB97M-V": [3.9, 6.5, 8.3, 9.6], "spread": [2.8, 2.4, 2.0, 1.6]}}, "log10_share_of_sites_taken_if_it_did_not_react": {"r²SCAN+rVV10": [-0.3, -2.7, -4.5, -5.7], "rev-vdW-DF2": [-2.6, -4.8, -6.2, -7.2], "optB88-vdW": [-0.7, -3.1, -4.8, -6.0], "HSE06-D3(BJ)": [-0.3, -2.6, -4.4, -5.7], "ωB97M-V": [-0.2, -2.4, -4.2, -5.5], "spread": [2.4, 2.4, 2.0, 1.7]}}, "reactions": [{"equation": "O–H* + TaCl₅ → O–TaCl₄* + HCl", "vibrations": "calculated", "over_its_transition_state_from_the_bound_molecule": {"log10_prefactor_per_second_at_250_C": 15.1, "arrhenius_activation_energy_eV_at_250_C": {"r²SCAN+rVV10": 0.75, "rev-vdW-DF2": 0.67, "optB88-vdW": 0.65, "HSE06-D3(BJ)": 0.73, "ωB97M-V": 0.7}, "log10_rate_constant_per_second": {"rev-vdW-DF2": [7.1, 8.6, 9.7, 10.4], "optB88-vdW": [7.4, 10.6], "HSE06-D3(BJ)": [6.4, 8.1, 9.2, 10.0], "ωB97M-V": [6.7, 8.3, 9.4, 10.2]}}, "log10_reverse_rate_constant_per_second": {"rev-vdW-DF2": [6.3, 7.7, 8.7, 9.4], "optB88-vdW": [6.2, 7.7, 8.7, 9.4], "HSE06-D3(BJ)": [7.0, 8.1, 8.9], "ωB97M-V": [5.2, 6.8, 7.9]}, "desorption_of_its_by_product": {"log10_rate_constant_per_second": {"r²SCAN+rVV10": [12.8, "at once", "at once", "at once"], "rev-vdW-DF2": ["at once", "at once", "at once", "at once"], "optB88-vdW": [12.7, 13.0, "at once", "at once"], "HSE06-D3(BJ)": [12.7, 13.0, "at once", "at once"], "ωB97M-V": ["at once", "at once", "at once", "at once"]}}, "log10_chance_that_a_colliding_molecule_reacts_before_it_leaves": {"r²SCAN+rVV10": [0.0, 0.0, -0.1, -0.3], "rev-vdW-DF2": [-0.2, -0.4, -0.7, -0.9], "optB88-vdW": [0.0, 0.0, 0.0, -0.1], "HSE06-D3(BJ)": [0.0, 0.0, -0.1, -0.2], "ωB97M-V": [0.0, 0.0, 0.0, -0.1], "spread": [0.2, 0.4, 0.7]}, "log10_rate_per_site_per_second": {"r²SCAN+rVV10": [4.1, 4.0, 3.9, 3.8], "rev-vdW-DF2": [4.0, 3.7, 3.4, 3.1], "optB88-vdW": [4.1, 4.1, 4.0, 3.9], "HSE06-D3(BJ)": [4.1, 4.1, 4.0, 3.8], "ωB97M-V": [4.1, 4.1, 4.0, 3.9], "spread": [0.1, 0.4, 0.6]}}]}, "run_times": ["placing of the adsorbate's starts, by geometry alone: 2 s on 4 vCPUs (AMD EPYC).", "relaxations with a learned potential, and not DFT, 2 runs (107 atoms): 2 to 40 s each on one shared H100.", "anneals by molecular dynamics, and relaxations with a learned potential, and not DFT, 2 runs (105 to 107 atoms): 30 to 52 s each on one shared H100.", "search for poses with the learned potential PET-MAD-S 1.6.0 and D3 (107 atoms): 1,426 s on 16 vCPUs (AMD EPYC).", "r²SCAN+rVV10 relaxation, with the learned potential PET-MAD choosing the steps, 10 runs (101 to 107 atoms): 36 to 154 s each on 16 vCPUs (AMD EPYC, Intel Xeon).", "r²SCAN+rVV10 single point, with a search for lower electronic states, 9 runs (101 to 107 atoms): 43 to 214 s each on 16 vCPUs (AMD EPYC, Intel Xeon).", "r²SCAN+rVV10 relaxation of a molecule in the DFT code, with the learned potential PET-MAD choosing the steps, 2 runs (2 to 6 atoms): 16 to 28 s each on 8 vCPUs (AMD EPYC).", "r²SCAN+rVV10 single point of a molecule in the DFT code, with a search for lower electronic states, 2 runs (2 to 6 atoms): 15 to 32 s each on 8 vCPUs (AMD EPYC).", "search for the step's paths with the learned potential PET-MAD and D3(BJ) (107 atoms): 3,705 s on 16 vCPUs (AMD EPYC).", "first guesses at the step's saddles with the learned potential PET-MAD and D3(BJ) (107 atoms): 471 s on 16 vCPUs (AMD EPYC).", "searches for saddles and their ends with a learned potential, and not DFT, 3 runs (107 atoms): 39 to 304 s each on one shared H100.", "turning groups about their bonds, with no energies: 2 s on 4 vCPUs (Intel Xeon).", "checks of the proposed structures with the learned potential PET-MAD and D3(BJ) (107 atoms): 280 s on 8 vCPUs (AMD EPYC).", "r²SCAN+rVV10 search for saddles and their ends in the DFT code, with the learned potential PET-MAD choosing the steps (107 atoms): 5,474 s on 32 vCPUs (Intel Xeon).", "rev-vdW-DF2 single point of a molecule in the DFT code, with a search for lower electronic states, 2 runs (2 to 6 atoms): 32 to 33 s each on 8 vCPUs (Intel Xeon).", "optB88-vdW single point of a molecule in the DFT code, with a search for lower electronic states, 2 runs (2 to 6 atoms): 12 to 27 s each on 8 vCPUs (AMD EPYC).", "HSE06-D3(BJ) single point of a molecule in the DFT code, with a search for lower electronic states, 2 runs (2 to 6 atoms): 11 to 36 s each on 8 vCPUs (AMD EPYC).", "ωB97M-V single point of a molecule in the DFT code, with a search for lower electronic states, 2 runs (2 to 6 atoms): 27 to 94 s each on 8 vCPUs (AMD EPYC, Intel Xeon).", "rev-vdW-DF2 single point, with a search for lower electronic states, 2 runs (101 to 107 atoms): 30 to 52 s each on 16 vCPUs (AMD EPYC, Intel Xeon).", "optB88-vdW single point, with a search for lower electronic states, 2 runs (101 to 107 atoms): 28 to 37 s each on 16 vCPUs (AMD EPYC).", "HSE06-D3(BJ) single point, with a search for lower electronic states (101 atoms): 16 s on one H200.", "ωB97M-V single point, with a search for lower electronic states (101 atoms): 32 s on one H200.", "rev-vdW-DF2 single points on 4 structures in the DFT code, with a search for lower electronic states (107 atoms): 151 s on 16 vCPUs (AMD EPYC).", "optB88-vdW single points on 4 structures in the DFT code, with a search for lower electronic states (107 atoms): 558 s on 16 vCPUs (Intel Xeon).", "HSE06-D3(BJ) single points on 4 structures in the DFT code, with a search for lower electronic states (107 atoms): 990 s on 16 vCPUs (AMD EPYC).", "ωB97M-V single points on 4 structures in the DFT code, with a search for lower electronic states (107 atoms): 2,376 s on 16 vCPUs (AMD EPYC).", "r²SCAN+rVV10 force constants by finite differences in the DFT code, 7 runs (101 to 107 atoms): 93 to 594 s each on 16 vCPUs (AMD EPYC).", "r²SCAN+rVV10 force constants by finite differences in the DFT code, 2 runs (2 to 6 atoms): 37 to 161 s each on 8 vCPUs (AMD EPYC).", "HSE06-D3(BJ) single point, with a search for lower electronic states (107 atoms): 164 s on 16 vCPUs (AMD EPYC).", "ωB97M-V single point, with a search for lower electronic states (107 atoms): 456 s on 16 vCPUs (AMD EPYC)."]}